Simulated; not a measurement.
{"formula": "Ca2Fe3Sb(PO4)6", "space_group": "R3", "property": "Bader charges", "method": {"name": "r²SCAN+U (U = 2.5 eV on Fe), with Bader's analysis of the density", "program": "our DFT code", "known_error": "In our tests on over 100 crystals, our DFT code's and VASP's mean charges of an element differed by 0.01 e in the median, and by about 0.3 e at most, in perchlorates, where our DFT code's match a calculation with all the electrons."}, "notes": ["Sites are numbered by element in the order of the structure's list, and are given only where an element's atoms differ by 0.05 e or more.", "A Bader charge is not an oxidation state: in a salt it's usually smaller, and in an alloy it also counts how the atoms share the space.", "Our own script averages the atoms' charges, and gives any maximum of the density on a bond between two like atoms of a non-metal or metalloid to those atoms.", "The values leave out spin–orbit coupling.", "The remaining notes are on the crystal's structure and ground state.", "In our tests on oxides, the gap in r²SCAN with a U missed measured ones by 0.5 eV on average, and was about as often too wide as too narrow.", "r²SCAN+U can choose the wrong magnetic order, or give one to a crystal that really has none."], "values": {"mean_charges_e": {"Ca": 1.69, "Fe": 2.09, "Sb": 3.25, "P": 3.9, "O": -1.51}, "charges_of_unlike_sites_e": {"O1": -1.51, "O2": -1.52, "O3": -1.48, "O4": -1.53, "O5": -1.48, "O6": -1.51, "O7": -1.54, "O8": -1.53}, "mean_basin_volumes_Å3": {"Ca": 13.3, "Fe": 7.4, "Sb": 8.7, "P": 2.8, "O": 16.0}}, "structure": {"cell": {"a": 8.589, "c": 21.857}, "sites": [["Ca", "3a", 0, 0, -0.0007], ["Ca", "3a", 0, 0, 0.4941], ["Fe", "3a", 0, 0, 0.1422], ["Fe", "3a", 0, 0, 0.3468], ["Fe", "3a", 0, 0, 0.6404], ["Sb", "3a", 0, 0, 0.8478], ["P", "9b", 0.001, 0.2908, 0.2436], ["P", "9b", 0.0418, 0.6689, 0.4096], ["O", "9b", 0.0105, 0.2014, 0.1853], ["O", "9b", 0.0066, 0.8117, 0.6867], ["O", "9b", 0.0269, 0.1838, 0.9093], ["O", "9b", 0.0199, 0.8345, 0.4112], ["O", "9b", 0.15, 0.6889, 0.4701], ["O", "9b", 0.1466, 0.4598, 0.9686], ["O", "9b", 0.1603, 0.4825, 0.2442], ["O", "9b", 0.1701, 0.6957, 0.7455]], "relaxed_in": "r²SCAN+U (U = 2.5 eV on Fe)", "starting_structure": "a calculated one from the Materials Project"}, "ground_state": {"method": "r²SCAN+U", "program": "our DFT code", "energy_above_hull_meV_per_atom": 9, "magnetic_order": "ferrimagnetic"}, "run_times": {"this_property": ["Our DFT code, r²SCAN+U single point with Bader charges (36 atoms, 98 k-points, spin-polarised): 69 s on 16 vCPUs (AMD EPYC)."]}}